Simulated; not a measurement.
{"formula": "BaAu2Sn2", "space_group": "I4/mmm", "property": "Bader charges", "method": {"name": "r²SCAN, with Bader's analysis of the density", "program": "our DFT code", "known_error": "In our tests on over 100 crystals, our DFT code's and VASP's mean charges of an element differed by 0.01 e in the median, and by about 0.3 e at most, in perchlorates, where our DFT code's match a calculation with all the electrons."}, "notes": ["A Bader charge is not an oxidation state: in a salt it's usually smaller, and in an alloy it also counts how the atoms share the space.", "Our own script averages the atoms' charges, and gives any maximum of the density on a bond between two like atoms of a non-metal or metalloid to those atoms.", "Electrons between the atoms, as in an electride, count as an atom's unless the density has a maximum there.", "The values leave out spin–orbit coupling."], "caution": "The crystal's structure or ground state is in some doubt; see the notes after the results.", "values": {"mean_charges_e": {"Ba": 1.33, "Au": -0.84, "Sn": 0.18}, "mean_basin_volumes_Å3": {"Ba": 27.7, "Au": 27.5, "Sn": 25.7}}, "structure": {"cell": {"a": 4.906, "c": 11.14}, "sites": [["Ba", "2a", 0, 0, 0], ["Au", "4d", 0, 0.5, 0.25], ["Sn", "4e", 0, 0, 0.3679]], "relaxed_in": "r²SCAN", "starting_structure": "a calculated one from the Open Quantum Materials Database"}, "ground_state": {"method": "r²SCAN", "program": "our DFT code", "energy_above_hull_meV_per_atom": 31, "magnetic_order": "none"}, "notes_on_the_results": {"notes": ["The remaining notes are on the crystal's structure and ground state.", "The crystal lies 31 meV per atom above another structure of this formula, a measured one (COD 4338536) in space group P4/nmm."]}, "run_times": {"this_property": ["Our DFT code, r²SCAN single point with Bader charges (5 atoms, 600 k-points): 24 s on 4 vCPUs (Intel Xeon)."]}}